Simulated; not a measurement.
{"formula": "Hf2PTe2", "space_group": "R-3m", "property": "electron–phonon coupling and superconductivity", "method": {"name": "Harmonic phonons and their coupling to the electrons by linear response in PBEsol, with spin–orbit coupling, and then the isotropic Eliashberg equations, with an assumed μ* of 0.13, the conventional value (arXiv:cond-mat/9604124), which we take at the phonons' root mean square energy", "program": "dft", "known_error": "In our tests on 11 heavy superconductors it gave 0.4 to 3.4 times the measured transition temperatures, and typically 0.8 times."}, "notes": ["The mesh of phonons stands for a supercell 13 Å wide. The electrons' smearing of 0.4 eV, with which the phonons were calculated, can hide a weak charge-density wave. For the sums over the Fermi surface, the phonons and their coupling were interpolated onto a much denser mesh.", "A transition temperature of zero means that none was found down to 0.1 K.", "Our own script gets the gap at 0 K, which is Δ and not 2Δ, from the isotropic transition by Mitrović's fit, the coherence length from that gap, and the penetration depth from λ and the plasma energy, as means over directions for a crystal without defects.", "It's in PBEsol since we don't run r²SCAN's linear response with spin–orbit coupling."], "caution": "Some of these results are doubtful; see the notes after them.", "structure": {"cell": {"a": 3.805, "c": 29.564}, "sites": [["Hf", "6c", 0, 0, 0.3814], ["P", "3a", 0, 0, 0], ["Te", "6c", 0, 0, 0.2228]], "relaxed_in": "r²SCAN+rVV10", "starting_structure": "a calculated one, made by putting other elements into a structure from the Materials Project or the Crystallography Open Database and relaxing it with the learned potential PET-OMat"}, "values": {"electron_phonon_coupling_lambda": 0.37, "lambda_by_the_element_that_moves": {"Hf": 0.17, "P": 0.05, "Te": 0.15}, "three_lowest_branches_share_of_lambda_percent": 31, "most_strongly_coupled_share_of_the_zone_that_gives_half_of_lambda_percent": 38, "superconducting_temperature_K": 0.12, "superconducting_temperature_at_other_mu_star_K": {"0.10": 0.34, "0.16": 0}, "superconducting_temperature_anisotropic_K": 0.14, "superconducting_temperature_by_mcmillans_formula_K": 0.14, "superconducting_temperature_by_allen_and_dynes_formula_K": 0.14, "superconducting_gap_meV": 0.018, "london_penetration_depth_nm": 61, "coherence_length_nm": 5000, "sommerfeld_coefficient_with_phonon_enhancement_mJ_per_K2_per_mol_of_formula_units": 5.7, "states_of_both_spins_at_fermi_level_per_eV_per_atom": 0.36, "plasma_energy_eV": 3.8, "root_mean_square_fermi_speed_1e6_m_per_s": 0.6, "coupling_weighted_logarithmic_mean_phonon_energy_meV": 13, "coupling_weighted_root_mean_square_phonon_energy_meV": 20, "lambda_times_mean_square_phonon_energy_meV2": 140, "phonon_energy_below_which_half_of_lambda_lies_meV": 11, "highest_phonon_energy_meV": 45}, "ground_state": {"method": "r²SCAN+rVV10", "program": "dft", "energy_above_hull_meV_per_atom": 0, "magnetic_order": "none"}, "notes_on_the_results": {"notes": ["The values aren't for the structure given, but for the one to which it relaxes again in PBEsol without dispersion forces or spin–orbit coupling, where its volume is 3.9% smaller.", "The anisotropic transition temperature is from equations that let the gap vary over the Fermi surface, and follow the density of states away from the Fermi level. At a quarter of that temperature, the middle 90% of the states at the Fermi level have gaps of 0.014 to 0.025 meV, a spread of 52% of their mean. With a transition under 1 K, that spread is unsure, and isn't among the values.", "With an eighth of the points on the mesh for the Fermi surface, λ comes out within 1%, and the transition within 0.1 K. The full mesh's density of states is within 3% of the converged one. The phonons' own mesh wasn't refined. At q = (0, 0, 1.5) and q = (0.5, 0, 0.5) in the reciprocal axes of the cell that is given, where a distortion would double the primitive cell, the phonons are merely interpolated, so an instability there could be missed."]}, "run_times": {"this_property": ["PBEsol single point (5 atoms, 100 k-points): 3 s on 4 vCPUs (AMD EPYC 9R45).", "PBEsol relaxation, 2 runs (5 atoms): 8 s (432 k-points, 7 steps) and 9 s (784 k-points, 5 steps) on 4 vCPUs (AMD EPYC 9R45).", "PBEsol+SOC DFPT electron–phonon coupling with its ground state, Boltzmann resistivity and Eliashberg equations (5 atoms, 432 k-points, 16-point q-mesh, 8,192-point fine k- and q-mesh): 10 min on 60 vCPUs (AMD EPYC).", "Together these used 10 vCPU-hours."]}}